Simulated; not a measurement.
{"formula": "CaLa3Rh2Si6", "space_group": "P6/mmm", "property": "electric field gradients and quadrupole couplings", "method": {"name": "r²SCAN", "program": "dft", "known_error": "In our tests on 74 crystals, 83 quadrupole couplings of various elements lay typically 10% from the measured ones, and within 25% four times in five, though small ones can be far off."}, "notes": ["The gradients are for atoms at rest. Vzz is the tensor's principal value of largest size. A coupling is the size of eQVzz/h, for the isotope's tabulated quadrupole moment Q (Stone, IAEA, INDC(NDS)-0833, 2021)."], "caution": "Some of these results are doubtful; see the notes after them.", "structure": {"cell": {"a": 8.271, "c": 4.341}, "sites": [["Ca", "1a", 0, 0, 0], ["La", "3f", 0.5, 0, 0], ["Rh", "2d", "1/3", "2/3", 0.5], ["Si", "6m", 0.1662, 0.3324, 0.5]], "relaxed_in": "r²SCAN", "starting_structure": "a calculated one, made by putting other elements into a structure from the Materials Project or the Crystallography Open Database and relaxing it with the learned potential PET-OMat"}, "values": {"sites": {"Ca": {"Vzz_1e21_V_per_m2": 0.43, "asymmetry": 0.0, "isotope": "43Ca", "quadrupole_coupling_size_MHz": 0.428, "highest_NQR_line_MHz": 0.092}, "La": {"Vzz_1e21_V_per_m2": -7.12, "asymmetry": 0.91, "Vzz_axis": "along c", "isotope": "139La", "quadrupole_coupling_size_MHz": 35.5, "highest_NQR_line_MHz": 6.92}, "Rh": {"Vzz_1e21_V_per_m2": 14.7, "asymmetry": 0.0}, "Si": {"Vzz_1e21_V_per_m2": -1.49, "asymmetry": 0.48}}}, "ground_state": {"method": "r²SCAN", "program": "dft", "energy_above_hull_meV_per_atom": 28, "magnetic_order": "none"}, "notes_on_the_results": {"notes": ["At Ca, Rh and Si, a coarser mesh of k-points may change the gradient by up to a quarter, or by 0.04 × 10²¹ V/m² where it is small.", "Where the asymmetry is near 1, Vzz's sign and axis say little."]}, "run_times": {"this_property": ["r²SCAN single point with electric field gradients (12 atoms, 960 k-points): 9 s on 16 vCPUs (AMD EPYC).", "r²SCAN single point with electric field gradients (12 atoms, 432 k-points): 24 s on 4 vCPUs (AMD EPYC).", "Together these used 4.0 vCPU-minutes."]}}